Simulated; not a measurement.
{"material": "amorphous Zr₀.₉Sc₀.₁O₁.₁₉N₀.₅₁ on GaN", "family": "amorphous insulators on GaN and silicon carbide", "design": {"channel": "GaN", "host": "Zr", "guest": "Sc", "share": 0.1, "nitrogen": 0.3}, "what": "one cell of amorphous Zr₀.₉Sc₀.₁O₁.₁₉N₀.₅₁", "formula": "Sc4Zr35N20O46", "method": "Quenched from the melt with the learned potential PET-MAD, which also gave the vibrations, and relaxed with its cell in r²SCAN (our DFT code). The gap with vibrations is from one snapshot, so its difference from the gap at rest is noisy. A gap is at Γ. It passes over one filled level for every 20 anions, and up to as many empty ones that are spread over fewer than ten atoms. The optical permittivity is from r²SCAN in VASP.", "check_against_measurements": {"summary": "Barriers for holes were compared with 18 photoemission values from three groups, mostly of simple oxides on GaN. A change of insulator within one group's values was 0.63 eV off, against 1.03 eV for predicting no change, but among the metal oxides alone it was hardly better than predicting no change. Barriers for electrons failed the same check (1.6 eV off, no better than no change), and oxynitrides, the interface's own dipole and the other properties are unchecked.", "properties": {"barrier for holes": {"bar": "missed, with an error in a change of 0.63 eV, where 0.5 was allowed and predicting no change gives 1.03", "least_change_taken_as_resolved": "0.65 eV"}}, "failed": {"barrier for electrons": "an error in a change of 1.63 eV, against a bar of 0.50 and 1.60 for predicting no change"}}, "known_limit": "Against 12 measured cases on GaN and SiC, ten of this method's conduction edges were within about 0.8 eV, as often high as low. MgO's was about 3 eV too low, and that of an oxide of Al and Ti 1.5 eV too high. So a change in the barrier for electrons between insulators was no better than predicting none.", "caveats": ["By our own rule, a cell is partly crystallised if its cations' strongest Bragg peak is over half a perfect crystal's. Glassy ones have 0.15 to 0.4 of it, and some lie between.", "The hybrid's gaps of these glasses can miss those of real films by about 2 eV either way. Silica's is 9.9 eV against a measured 8.9 (Afanas'ev and Stesmans, 2000), and MgO's barriers on GaN are 2.3 eV for holes and 0.1 for electrons, against a measured 1.2 and 2.8 (Supardan and colleagues, 2019)."], "quench_ps": 14.4, "partly_crystallised": false, "density_g_cm3": 5.21, "optical_permittivity_zz": 5.598, "gap_ev": {"r2scan": 3.097, "hse06": 3.907, "dielectric_dependent_pbe0": 4.092, "dielectric_dependent_pbe0_with_vibrations": 3.885}, "cations": {"Sc": {"anions_around": 5.5, "median_bond_angstrom": 2.137}, "Zr": {"anions_around": 6.257, "median_bond_angstrom": 2.152}}, "largest_force_left_ev_angstrom": 0.058, "structure_from_learned_potential": {"lattice_angstrom": [[11.174, 0.0, 0.0], [0.0, 11.174, 0.0], [0.0, 0.0, 11.174]], "sites_fractional": [["O", 0.7993, 0.5849, 0.7214], ["O", 0.2811, 0.5992, 0.9285], ["O", 0.8845, 0.1036, 0.2151], ["O", 0.8042, 0.3331, 0.6896], ["N", 0.0144, 0.6405, 0.9149], ["N", 0.0706, 0.8463, 0.798], ["Zr", 0.4465, 0.1106, 0.4974], ["Zr", 0.1731, 0.4521, 0.5774], ["Zr", 0.4178, 0.8689, 0.6343], ["O", 0.5884, 0.3012, 0.2508], ["Zr", 0.4569, 0.4127, 0.5431], ["O", 0.146, 0.7206, 0.3602], ["N", 0.8164, 0.3185, 0.2121], ["Zr", 0.7661, 0.4759, 0.3242], ["Zr", 0.3442, 0.7039, 0.3821], ["O", 0.065, 0.1198, 0.0298], ["Zr", 0.1595, 0.1092, 0.605], ["O", 0.9838, 0.704, 0.614], ["N", 0.2842, 0.8198, 0.519], ["O", 0.3178, 0.5396, 0.4801], ["Zr", 0.4423, 0.3531, 0.8862], ["Zr", 0.7031, 0.8624, 0.0302], ["Zr", 0.2396, 0.97, 0.1213], ["O", 0.6314, 0.3666, 0.885], ["N", 0.0583, 0.3502, 0.9553], ["N", 0.8079, 0.6033, 0.4597], ["Zr", 0.4296, 0.0357, 0.9076], ["O", 0.6828, 0.9634, 0.1849], ["O", 0.6503, 0.5257, 0.1925], ["N", 0.0686, 0.1505, 0.7736], ["Sc", 0.1336, 0.4937, 0.8568], ["O", 0.2963, 0.7904, 0.762], ["O", 0.5166, 0.6227, 0.9028], ["N", 0.4705, 0.4582, 0.7173], ["Zr", 0.7254, 0.2141, 0.5721], ["N", 0.5218, 0.7131, 0.6501], ["Zr", 0.971, 0.6561, 0.377], ["N", 0.8246, 0.0971, 0.464], ["O", 0.2496, 0.0257, 0.9194], ["Sc", 0.6677, 0.5436, 0.8354], ["N", 0.52, 0.7805, 0.3864], ["O", 0.3777, 0.6073, 0.2181], ["O", 0.0402, 0.5039, 0.4724], ["Zr", 0.8881, 0.9335, 0.5241], ["Zr", 0.1871, 0.2134, 0.9178], ["Zr", 0.4173, 0.6655, 0.0493], ["Sc", 0.6966, 0.141, 0.2261], ["N", 0.9164, 0.5602, 0.2395], ["O", 0.6453, 0.0005, 0.9207], ["N", 0.5696, 0.5121, 0.4292], ["Zr", 0.4404, 0.2146, 0.157], ["O", 0.8412, 0.7773, 0.1171], ["Zr", 0.164, 0.7609, 0.9298], ["Zr", 0.4878, 0.4653, 0.2607], ["O", 0.8641, 0.9723, 0.9987], ["O", 0.7196, 0.1003, 0.7162], ["O", 0.5502, 0.7849, 0.1006], ["O", 0.5482, 0.9868, 0.5735], ["N", 0.0819, 0.8801, 0.046], ["O", 0.3637, 0.3301, 0.3], ["O", 0.8241, 0.3493, 0.463], ["O", 0.2855, 0.3064, 0.5351], ["Zr", 0.6769, 0.9137, 0.7322], ["Zr", 0.9578, 0.2592, 0.0886], ["O", 0.8693, 0.9251, 0.7372], ["O", 0.3571, 0.2181, 0.9887], ["O", 0.5105, 0.0824, 0.3178], ["O", 0.4961, 0.9107, 0.7984], ["Zr", 0.6756, 0.3802, 0.075], ["O", 0.264, 0.357, 0.8243], ["Zr", 0.8857, 0.4861, 0.5945], ["Zr", 0.6826, 0.1752, 0.8818], ["N", 0.4766, 0.4046, 0.0693], ["Zr", 0.9484, 0.2938, 0.8036], ["O", 0.5009, 0.1837, 0.8263], ["O", 0.3287, 0.0559, 0.6485], ["O", 0.7338, 0.7768, 0.858], ["O", 0.0654, 0.2792, 0.2504], ["Zr", 0.2138, 0.2354, 0.3423], ["O", 0.2614, 0.082, 0.431], ["N", 0.0752, 0.9535, 0.5571], ["Zr", 0.3972, 0.622, 0.7584], ["N", 0.0322, 0.4297, 0.7045], ["Zr", 0.9073, 0.7344, 0.7812], ["O", 0.7403, 0.8335, 0.5735], ["O", 0.6176, 0.1901, 0.0635], ["O", 0.9393, 0.8525, 0.3625], ["O", 0.0987, 0.998, 0.2488], ["O", 0.2724, 0.1455, 0.1954], ["Zr", 0.5046, 0.9047, 0.2485], ["Zr", 0.9233, 0.2257, 0.3614], ["Zr", 0.6308, 0.6863, 0.4994], ["Zr", 0.1498, 0.7795, 0.6435], ["O", 0.4367, 0.0197, 0.089], ["Sc", 0.8974, 0.6143, 0.0663], ["O", 0.7639, 0.5269, 0.9848], ["O", 0.2132, 0.5898, 0.693], ["N", 0.3172, 0.875, 0.2678], ["O", 0.0716, 0.223, 0.4791], ["Zr", 0.0071, 0.9928, 0.8904], ["Zr", 0.1642, 0.9046, 0.3879], ["O", 0.318, 0.8108, 0.027], ["Zr", 0.9446, 0.9315, 0.1662], ["N", 0.5523, 0.2502, 0.5326], ["N", 0.8356, 0.248, 0.9488]]}, "structure_after_r2scan": {"lattice_angstrom": [[11.219, 0.09, 0.086], [0.09, 11.166, 0.069], [0.086, 0.069, 11.168]], "sites_fractional": [["O", 0.8031, 0.5847, 0.724], ["O", 0.2819, 0.5996, 0.9299], ["O", 0.8835, 0.1021, 0.2152], ["O", 0.8056, 0.3344, 0.6886], ["N", 0.0157, 0.6418, 0.9145], ["N", 0.0697, 0.8486, 0.7984], ["Zr", 0.4451, 0.1122, 0.4964], ["Zr", 0.174, 0.455, 0.5762], ["Zr", 0.4148, 0.8707, 0.6348], ["O", 0.5865, 0.2977, 0.2525], ["Zr", 0.4579, 0.4131, 0.5449], ["O", 0.146, 0.723, 0.3647], ["N", 0.8132, 0.3168, 0.2118], ["Zr", 0.7666, 0.4787, 0.3236], ["Zr", 0.3458, 0.7053, 0.3822], ["O", 0.0682, 0.1188, 0.03], ["Zr", 0.1575, 0.1097, 0.6032], ["O", 0.9838, 0.7098, 0.6133], ["N", 0.2849, 0.8207, 0.5193], ["O", 0.3197, 0.5381, 0.4761], ["Zr", 0.4441, 0.353, 0.8895], ["Zr", 0.7051, 0.8617, 0.0305], ["Zr", 0.2382, 0.9716, 0.12], ["O", 0.6329, 0.3668, 0.8876], ["N", 0.0568, 0.3511, 0.9539], ["N", 0.8091, 0.6045, 0.4604], ["Zr", 0.433, 0.0355, 0.9094], ["O", 0.6828, 0.9615, 0.1852], ["O", 0.6485, 0.5225, 0.1936], ["N", 0.0701, 0.1527, 0.7749], ["Sc", 0.1342, 0.4949, 0.857], ["O", 0.2955, 0.7906, 0.7618], ["O", 0.5169, 0.6214, 0.902], ["N", 0.471, 0.4577, 0.7183], ["Zr", 0.7241, 0.2167, 0.5732], ["N", 0.5189, 0.7132, 0.6477], ["Zr", 0.9709, 0.6565, 0.3759], ["N", 0.8222, 0.0978, 0.4655], ["O", 0.2535, 0.0278, 0.9178], ["Sc", 0.6724, 0.5447, 0.8403], ["N", 0.5204, 0.7775, 0.3822], ["O", 0.3806, 0.6075, 0.2182], ["O", 0.0408, 0.5054, 0.4718], ["Zr", 0.8873, 0.9322, 0.5253], ["Zr", 0.1894, 0.2138, 0.9179], ["Zr", 0.4174, 0.668, 0.0495], ["Sc", 0.6955, 0.1388, 0.2299], ["N", 0.9177, 0.5592, 0.24], ["O", 0.6439, 0.9983, 0.9197], ["N", 0.5736, 0.5103, 0.4301], ["Zr", 0.44, 0.2127, 0.1584], ["O", 0.8437, 0.7761, 0.1148], ["Zr", 0.1634, 0.7625, 0.9299], ["Zr", 0.4863, 0.4613, 0.2632], ["O", 0.8637, 0.9741, 0.9987], ["O", 0.715, 0.1012, 0.716], ["O", 0.5509, 0.7846, 0.098], ["O", 0.5458, 0.9858, 0.5704], ["N", 0.0822, 0.882, 0.0457], ["O", 0.3623, 0.3274, 0.3015], ["O", 0.8263, 0.3507, 0.4608], ["O", 0.2822, 0.306, 0.5368], ["Zr", 0.6747, 0.9151, 0.7307], ["Zr", 0.9565, 0.2574, 0.0872], ["O", 0.8673, 0.9251, 0.7349], ["O", 0.3583, 0.2175, 0.9906], ["O", 0.5096, 0.0817, 0.3151], ["O", 0.4953, 0.9117, 0.7965], ["Zr", 0.6749, 0.3779, 0.0771], ["O", 0.2661, 0.3587, 0.8283], ["Zr", 0.8861, 0.486, 0.5937], ["Zr", 0.6844, 0.174, 0.8846], ["N", 0.4762, 0.4022, 0.0728], ["Zr", 0.9499, 0.297, 0.8042], ["O", 0.5046, 0.185, 0.8292], ["O", 0.3268, 0.057, 0.646], ["O", 0.7335, 0.7751, 0.8584], ["O", 0.0625, 0.278, 0.2472], ["Zr", 0.2109, 0.2358, 0.3402], ["O", 0.2606, 0.0824, 0.4294], ["N", 0.0745, 0.954, 0.5557], ["Zr", 0.3981, 0.6209, 0.76], ["N", 0.0335, 0.4332, 0.7041], ["Zr", 0.9075, 0.7356, 0.7808], ["O", 0.7391, 0.833, 0.5749], ["O", 0.6197, 0.187, 0.0661], ["O", 0.9363, 0.8528, 0.3617], ["O", 0.0974, 0.9969, 0.2477], ["O", 0.2705, 0.1465, 0.1944], ["Zr", 0.5046, 0.9047, 0.2456], ["Zr", 0.9219, 0.2248, 0.3595], ["Zr", 0.6287, 0.6855, 0.4989], ["Zr", 0.1501, 0.7798, 0.6431], ["O", 0.4359, 0.0173, 0.0904], ["Sc", 0.8995, 0.6115, 0.0662], ["O", 0.7679, 0.5234, 0.9873], ["O", 0.2144, 0.5906, 0.6922], ["N", 0.3175, 0.8741, 0.2664], ["O", 0.0691, 0.2207, 0.4762], ["Zr", 0.0063, 0.9961, 0.8897], ["Zr", 0.164, 0.9056, 0.3873], ["O", 0.3171, 0.8126, 0.025], ["Zr", 0.9434, 0.9301, 0.1667], ["N", 0.5503, 0.2495, 0.5331], ["N", 0.8376, 0.2447, 0.9473]]}, "run_times": ["r²SCAN and HSE06 on the channel's crystal in our DFT code (4 atoms): 11 s on 16 vCPUs (Intel Xeon).", "melt, quench and vibrations of the glass with PET-MAD, 6 runs (105 atoms): 1,073 to 1,722 s each on 4 vCPUs (AMD EPYC, Intel Xeon).", "r²SCAN relaxation of the glass in our DFT code, 6 runs (105 atoms): 240 to 597 s each on 16 vCPUs (Intel Xeon).", "levels of the glass in our DFT code, once with HSE06 and twice with dielectric-dependent PBE0, 6 runs (105 atoms): 336 to 486 s each on 16 vCPUs (Intel Xeon).", "melt and quench of the insulator on the channel with PET-MAD, 10 runs (284 atoms): 805 to 1,243 s each on 16 vCPUs (AMD EPYC, Intel Xeon).", "r²SCAN relaxation of the stack in our DFT code, 10 runs (374 atoms): 379 to 1,194 s each on 16 vCPUs (Intel Xeon)."]}